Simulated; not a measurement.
{"formula": "BaNiO3", "space_group": "P6_3/mmc", "property": "a calculation that gave no result", "of": {"calculation": "a search for hops in a learned potential", "settings": {"ion": "O", "by": "interstitial"}}, "method": {"name": "a search for hops in a learned potential, for the crystal as relaxed in r²SCAN+U (U = 2.4 eV on Ni)", "program": "UPET 0.3.1, and the DFT code"}, "notes": ["The remaining notes are on the crystal's structure and ground state.", "In a compound of low-spin Fe, Co or Ni without moments, the gap in r²SCAN+U can be too wide as well as too narrow."], "structure": {"cell": {"a": 5.65, "c": 4.779}, "sites": [["Ba", "2c", "1/3", "2/3", 0.25], ["Ni", "2a", 0, 0, 0], ["O", "6h", 0.8531, 0.7062, 0.25]], "relaxed_in": "r²SCAN+U (U = 2.4 eV on Ni)", "starting_structure": "a calculated one from the Materials Project"}, "ground_state": {"method": "r²SCAN+U", "program": "dft", "energy_above_hull_meV_per_atom": 0, "magnetic_order": "none"}, "notes_on_the_results": {"notes": ["No barrier is given for interstitial O, since the search in the learned potential failed to reach the saddle of a hop that may decide the barrier, and a second search, in PET-OMat, gave no sound path either. So DFT had no sound path to calculate. The search ran in the learned potential PET-MAD, in a supercell of 60 atoms that repeats every 9.6 Å, with the crystal's lattice held. The interstitial and its saddles were then relaxed again in a cell of 180 atoms (13.7 Å), whose energies are given. The potential has no notion of charge. The interstitial can rest in several forms. Form A is a pair of O atoms 1.38 Å apart that share one O site. Form B, which is 0.21 eV higher, is at (0.48, 0.16, 0.27), with 1 O at 1.36 Å. Energies are counted from the interstitial's lowest form. The interstitial's lowest hops are one from form A to form B, in which the interstitial only turns in place, 2 atoms moving by 0.91 and 0.76 Å, with its saddle at 1.06 eV in the smaller cell; one from form A to form B, in which 3 atoms move together, by 2.44, 1.05 and 0.76 Å, at 1.74 eV (2.15 in the smaller cell); one from form A to form B, in which 3 atoms move together, by 2.44, 2.12 and 0.76 Å, at 1.75 eV (2.15 in the smaller cell); another from form A to form B, in which 3 atoms move together, by 2.44, 2.12 and 0.76 Å, at 2.24 eV; one from form A to form A, in which 3 atoms move together, by 1.80, 0.76 and 0.76 Å, at 2.25 eV. A saddle that is given only for the smaller cell couldn't be followed into the larger. Of 40 candidate hops, 5 were followed to a saddle. As the potential relaxes them, without DFT, the hops that it followed to a saddle cross the crystal along c at 1.74 eV, which fails a check and may be far off. That figure doesn't count as a value. Halfway along, and roughly relaxed by the potential in the smaller cell, one hop whose saddle wasn't reached lies at 0.24 eV. The search broke down there, so that is no result. Every barrier, place, length and energy here, but the perfect crystal's, comes from structures that the learned potential relaxed and DFT didn't. Fixed settings of the search for hops, unless a run says otherwise: BFGS relaxes the defect's forms to 0.015 eV/Å or for 150 steps, whichever comes first. A band starts with 5 to 9 images between its ends, and has springs of 1 eV/Å² and the improved tangent. FIRE moves it to 0.3 eV/Å or for 25 steps, and then, with its top image climbing and looser limits for the others, to 0.04 eV/Å or for 80 steps. A band that passes a resting place is split there. A top image that hasn't settled is then moved on its own, by BFGS. A hop is given up if its ends relax to other places, if over 0.12 eV/Å is left on its top image, or if an atom jumps over 2.2 Å between images. In a larger cell BFGS relaxes each form and saddle to 0.01 eV/Å or for 110 steps, with a saddle kept from moving along its band. Any band still running 120 minutes into the search is stopped, and so is any relaxation at 180 minutes. Within one search, any second potential only recalculates the energies, with no atom moved, and its figures aren't given here.", "The remaining notes are on the crystal's structure and ground state.", "The crystal's relaxation began in space group P6_3mc with 10 atoms in the primitive cell, and ended within 0.03 Å of the higher symmetry of space group P6_3/mmc."]}, "run_times": {"this_calculation": ["The learned potential PET-MAD, relaxations and nudged elastic bands for an interstitial's hops (61 atoms, at least 5 paths, minima and saddles relaxed again with 181 atoms): 66 min on 16 vCPUs (AMD EPYC).", "The learned potential PET-OMat, relaxations and nudged elastic bands for an interstitial's hops (61 atoms, at least 6 paths, minima and saddles relaxed again with 181 atoms): 50 min on 16 vCPUs (Intel Xeon).", "Together these used 31 vCPU-hours."]}}